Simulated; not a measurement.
{"formula": "La2MnAl3", "space_group": "P6_3/mmc", "property": "plasma frequency and Fermi velocity", "method": {"name": "r²SCAN", "program": "The DFT code and BoltzTraP2 26.3.1", "known_error": "In our tests on 28 metals, its plasma frequencies missed the measured ones by 13% in the median and were mostly too high, most of all in the magnets Fe and FeSn, at 1.7 and 2.6 times the measured."}, "notes": ["BoltzTraP2 interpolated the bands from 1211 irreducible k-points. The sums over the Fermi surface are at 300 K, without spin–orbit coupling, averaged over magnetic domains. The plasma frequency is Drude's, unscreened. All electrons are taken to have one mean free path λ, which isn't calculated. Correlations that make electrons heavier are left out.", "These are the figures of the magnetic order that is given, and can change much with that order.", "The remaining notes are on the crystal's structure and ground state.", "r²SCAN can give a metal moments that are too large, or that the real one lacks, and can choose the wrong order."], "values": {"plasma_frequency_eV": 2.11, "rms_fermi_velocity_1e5_m_per_s": 2.87, "resistivity_times_mean_free_path_1e-16_ohm_m2": 34.0, "lowest_plasma_frequency_eV": 2.01, "highest_plasma_frequency_eV": 2.28, "resistivity_times_mean_free_path_along_best_axis_1e-16_ohm_m2": 29.7, "resistivity_times_mean_free_path_along_worst_axis_1e-16_ohm_m2": 36.6}, "structure": {"cell": {"a": 5.862, "c": 9.026}, "sites": [["La", "4f", "1/3", "2/3", 0.0702], ["Mn", "2a", 0, 0, 0], ["Al", "6h", 0.8354, 0.6708, 0.25]], "relaxed_in": "r²SCAN", "starting_structure": "a calculated one from the Alexandria database"}, "ground_state": {"method": "r²SCAN", "program": "dft", "energy_above_hull_meV_per_atom": 0, "magnetic_order": "antiferromagnetic"}, "notes_on_the_results": {"notes": ["The plasma frequency is 2.01 eV in the ab plane and 2.28 along c, with a root mean square of 2.11. On their own k-mesh, these sums have 0.46 states per eV and atom at the Fermi level.", "The resistivity times λ is 36.6 × 10⁻¹⁶ Ω m² in the ab plane and 29.7 along c, with a harmonic mean of 34.0."]}, "run_times": {"this_property": ["r²SCAN single point with band energies, 12 runs (24 atoms, 300 k-points, spin-polarised): from 29 s (bands at 36 k-points) to 3.5 min (bands at 320 k-points) on 16 vCPUs, summing to 27 min.", "BoltzTraP2, band interpolation and Boltzmann transport, 5 runs (24 atoms): from 5 s (24 bands, 36 irreducible k-points) to 24 s (28 bands, 1,211 irreducible k-points) on 4 vCPUs (AMD EPYC), summing to 49 s.", "Together these used 7.2 vCPU-hours."]}}